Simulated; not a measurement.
{"formula": "ZrVBr6", "space_group": "P-31m", "property": "effective masses", "method": {"name": "r²SCAN+U+rVV10 without spin–orbit coupling or phonons, as the bare bands' conductivity masses, averaged over each edge's carriers at 300 K", "program": "The DFT code and BoltzTraP2 26.3.1"}, "notes": ["A carrier's mass is the harmonic mean over directions.", "The distance to the next band is the least at one k-point, among the states within 0.1 eV of the edge.", "The moments are held in their order, which a real crystal may have lost at 300 K. Another order, even of nearly the same energy, can halve or double a heavy mass.", "Values are capped at 50 mₑ. A heavier mass is only rough, and the interpolation's noise can make it far too light.", "These masses can depend strongly on the U, and with the same U two codes differed by a quarter in one of our tests. Real carriers in such a crystal may hop as small polarons, which are left out.", "The remaining notes are on the crystal's structure and ground state.", "In our tests on five chlorides and bromides, the gap in r²SCAN with a U was up to 1.5 eV too narrow.", "r²SCAN+U+rVV10 can choose the wrong magnetic order, or give one to a crystal that really has none."], "caution": "Some of these results are doubtful; see the notes after them.", "structure": {"cell": {"a": 6.601, "c": 6.391}, "sites": [["Zr", "1a", 0, 0, 0], ["V", "1b", 0, 0, 0.5], ["Br", "6k", 0.317, 0, 0.251]], "relaxed_in": "r²SCAN+U+rVV10 (U = 1 eV on V)", "starting_structure": "a calculated one from the Open Quantum Materials Database"}, "values": {"electron_mass_mₑ": 1.7, "electron_masses_by_direction_mₑ": {"in the ab plane": 13, "along c": 0.61}, "electron_density_of_states_mass_mₑ": 4.4, "effective_density_of_conduction_states_at_300_K_per_cm3": 2.3e+20, "distance_to_the_next_conduction_band_of_its_spin_eV": 0.33, "hole_mass_mₑ": 27, "hole_masses_by_direction_mₑ": {"in the ab plane": 19, "along c": "over 50"}, "hole_density_of_states_mass_mₑ": 18, "effective_density_of_valence_states_at_300_K_per_cm3": 2e+21, "distance_to_the_next_valence_band_of_its_spin_eV": 0.0}, "ground_state": {"method": "r²SCAN+U+rVV10", "program": "dft", "energy_above_hull_meV_per_atom": 17, "magnetic_order": "antiferromagnetic"}, "notes_on_the_results": {"notes": ["Holes: 18.6 mₑ in the ab plane and 240 along c, with a harmonic mean of 26.9. Their density-of-states mass, with all bands and valleys, is 18.4 mₑ. At the edge's own wavevector, the next band of its spin lies 0.14 eV lower. Among the states within 0.1 eV of the edge, that vertical distance falls to zero.", "The magnetic cell is twice as large as the crystal's primitive cell. That folds the bands, so the next band can be the same one, brought from another wavevector."], "on_the_method": {"known_error": "We have no test on magnets or on bands as narrow as its holes', whose masses depend strongly on the functional and the U, and whose real carriers often hop as small polarons."}}, "run_times": {"this_property": ["r²SCAN+U+rVV10 single point with band energies, 6 runs (16 atoms, 96 k-points, spin-polarised): from 14 s (bands at 1 k-point) to 1.8 min (bands at 320 k-points) on 16 vCPUs (Intel Xeon), summing to 5.5 min.", "BoltzTraP2, band interpolation and Boltzmann transport (16 atoms, 14 bands, 398 irreducible k-points): 7 s on 4 vCPUs (AMD EPYC).", "Together these used 88 vCPU-minutes."]}}